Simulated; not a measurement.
{"formula": "Cr2VTe6", "space_group": "C2/m", "property": "plasma frequency and Fermi velocity", "method": {"name": "r²SCAN+rVV10", "program": "The DFT code and BoltzTraP2 26.3.1", "known_error": "In our tests on 28 metals, its plasma frequencies missed the measured ones by 13% in the median and were mostly too high, most of all in the magnets Fe and FeSn, at 1.7 and 2.6 times the measured."}, "notes": ["BoltzTraP2 interpolated the bands from 2522 irreducible k-points. The sums over the Fermi surface are at 300 K, without spin–orbit coupling. The plasma frequency is Drude's, unscreened. All electrons are taken to have one mean free path λ, which isn't calculated. Correlations that make electrons heavier are left out.", "These are the figures of the magnetic order that is given, and can change much with that order.", "The remaining notes are on the crystal's structure and ground state.", "r²SCAN+rVV10 can give a metal moments that are too large, or that the real one lacks, and can choose the wrong order."], "caution": "The crystal's structure or ground state is in some doubt; see the notes after the results.", "structure": {"cell": {"a": 14.13, "b": 3.809, "c": 9.059, "beta": 106.22}, "sites": [["Cr", "4i", 0.3382, 0, 0.6757], ["V", "2a", 0, 0, 0], ["Te", "4i", 0.0233, 0, 0.3055], ["Te", "4i", 0.3025, 0, 0.3651], ["Te", "4i", 0.3596, 0, 0.9801]], "relaxed_in": "r²SCAN+rVV10", "starting_structure": "a calculated one from the Alexandria database"}, "values": {"plasma_frequency_eV": 2.51, "rms_fermi_velocity_1e5_m_per_s": 4.2, "resistivity_times_mean_free_path_1e-16_ohm_m2": 36.5, "lowest_plasma_frequency_eV": 1.61, "highest_plasma_frequency_eV": 3.2, "resistivity_times_mean_free_path_along_best_axis_1e-16_ohm_m2": 20.3, "resistivity_times_mean_free_path_along_worst_axis_1e-16_ohm_m2": 87.2}, "ground_state": {"method": "r²SCAN+rVV10", "program": "dft", "energy_above_hull_meV_per_atom": 50, "magnetic_order": "antiferromagnetic", "kind_of_order_is_decided_in_this_method": false}, "notes_on_the_results": {"notes": ["The plasma frequency is 3.20 eV along b, 2.47 at 23° from [101] and 1.61 at 3° from [10−1], with a root mean square of 2.51. On their own k-mesh, these sums have 0.36 states per eV and atom at the Fermi level.", "The resistivity times λ is 20.3 × 10⁻¹⁶ Ω m² along b, 46.8 at 21° from [101] and 87.2 at 5° from [10−1], with a harmonic mean of 36.5.", "The remaining notes are on the crystal's structure and ground state.", "The magnetic order is undecided, since the lowest states are too close to rank with confidence."]}, "run_times": {"this_property": ["r²SCAN+rVV10 single point with band energies, 15 runs (18 atoms, 240 k-points, spin-polarised): from 51 s (bands at 60 k-points) to 3.5 min (bands at 320 k-points) on 16 vCPUs, summing to 33 min.", "BoltzTraP2, band interpolation and Boltzmann transport, 5 runs (18 atoms, 20 bands): from 3 s (60 irreducible k-points) to 33 s (2,522 irreducible k-points) on 4 vCPUs (AMD EPYC), summing to 54 s.", "Together these used 8.7 vCPU-hours."]}}